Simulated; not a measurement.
{"formula": "LiF", "space_group": "Fm-3m", "property": "the elastic constants, and the bulk, shear and Young's moduli", "method": {"name": "small strains, starting from the crystal as relaxed in r²SCAN", "program": "VASP 6.6.1", "run_in": "r²SCAN", "as_run": ["VASP left the PAW compensation charge out of the functional (LNOAUGXC), except in each run's rough start in PBEsol.", "The strained cells have a finer grid for the orbitals than the relaxation had (PREC = Accurate).", "VASP strained the relaxed crystal, in r²SCAN."], "in_general": "The cell is strained slightly along each independent direction, its atoms are relaxed, and the elastic constants are read from the stresses, in the ground state's own method and magnetic order. The moduli are Hill's means for a dense polycrystal at 0 K. They say how a perfect crystal gives at first, and nothing of when it yields or breaks. Our DFT code, VASP or ABINIT gives the forces and stresses, and our own scripts fit the constants to them. Outside our DFT code they also relax the atoms, and they correct VASP's stress for its cutoff."}, "notes": ["VASP strained the relaxed crystal, in r²SCAN."], "values": {"bulk_modulus_in_GPa": 78, "shear_modulus_in_GPa": 58, "Young's_modulus_in_GPa": 139}, "structure": {"cell": {"a": 3.99}, "sites": [["Li", "4a", 0, 0, 0], ["F", "4b", 0.5, 0.5, 0.5]], "relaxed_in": "r²SCAN", "starting_structure": "a measured one from the Crystallography Open Database"}, "notes_on_the_results": {"notes": ["Elastic constants in GPa (atoms relaxed under strains of about 1%): C₁₁ = 139, C₁₂ = 47.2, C₄₄ = 67.3.", "A polycrystal, by Hill's mean: bulk modulus 78.0 GPa, shear modulus 57.9 GPa, Young's modulus 139 GPa, Poisson's ratio 0.20.", "VASP left the PAW compensation charge out of the functional (LNOAUGXC), except in each run's rough start in PBEsol. The crystal was first relaxed again with that setting, which changed its volume by under 0.1%. This calculation doesn't test the error that LNOAUGXC itself brings.", "The strained cells have a finer grid for the orbitals than the relaxation had (PREC = Accurate).", "Each strained cell's stress is from a further run on its relaxed atoms, which was restarted until that stress changed by under 0.004 GPa."]}, "run_times": {"this_calculation": ["VASP, r²SCAN single point for the elastic constants, 4 runs (2 atoms): from 19 s (7×7×7 k-mesh, light settings) to 3.3 min (10×10×10 k-mesh, restarted until its stress was steady) on 4 vCPUs, summing to 7.0 min.", "The learned potential PET-OMat, finite-difference Hessian to precondition DFT's relaxation for the elastic constants (2 atoms): 14 s on 4 vCPUs (AMD EPYC).", "VASP, r²SCAN relaxation for the elastic constants (2 atoms, 7×7×7 k-mesh, 1 step): 24 s on 4 vCPUs (AMD EPYC).", "The learned potential PET-OMat, finite-difference Hessian to precondition DFT's relaxation, 2 runs (2 atoms): 1 s each on 4 vCPUs (AMD EPYC).", "VASP, r²SCAN relaxation in a fixed cell for the elastic constants, 2 runs (2 atoms, 10×10×10 k-mesh, 1 step): 94 s to 1.7 min each on 4 vCPUs (AMD EPYC).", "Together these used 44 vCPU-minutes."]}}